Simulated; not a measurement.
{"formula": "C9H4ClErN2O8", "space_group": "P-1", "property": "one free layer's structure and bands, and the energy to peel it off the crystal", "method": {"name": "r²SCAN+rVV10, with HSE06 for the gap that is marked so", "program": "our DFT code", "known_error": "In our tests its exfoliation energies lay within the wide scatter of measurements for three crystals and 35% under the one measurement for a fourth, the gaps of 11 monolayers were on average a fifth narrower than tunnelling spectra give on a substrate (which itself narrows them), and the ionisation energies of three dichalcogenides were within 0.15 eV of the usual values on a substrate, so that with the narrow gaps their affinities came out 0.4 to 0.6 eV too large, while wide-gap BN's ionisation energy was 1.5 eV too small. Those tests were all without HSE06."}, "notes": ["Energies are for each Å² that the layer has in the crystal.", "The layers touch through hydrogen atoms and may be held by hydrogen bonds, which hold none of the crystals in our tests.", "Here k is in the reciprocal vectors of the layer's cell.", "The band edges leave out the 4f levels of Er, which may really lie in the gap and set the ionisation energy or the affinity.", "The layer's values leave out spin–orbit coupling.", "The shortest contact between the crystal's layers is O–H.", "The layer was relaxed with about 14 Å of vacuum between its images, keeping its symmetry, and wasn't tested for distortions or unstable vibrations. Its cell is converged to about 0.3% by its stress, with any steps made between relaxations in fixed cells.", "The space group and the ground state are the bulk crystal's, as are the sizes of the errors in the later notes, though their warnings about the method hold for the layer too.", "The remaining notes are on the crystal's structure and ground state.", "Er is calculated as trivalent, with its 4f electrons held in the core, so their moment and levels are left out. Its PAW file is pslibrary's, regenerated with an added f projector that was set by agreement with VASP.", "The gap in r²SCAN+rVV10 is usually too narrow, but the 4f levels that are left out, above all Pr's and Tb's, can really lie inside a wide gap, and make the real one narrower still."], "caution": "Some of these results are doubtful; see the notes after them.", "structure": {"free_layer": {"layer_group_in_its_standard_setting": "p-1", "cell": {"a": 6.754, "b": 7.844, "gamma": 95.83}, "columns": ["element", "x", "y", "height_Å"], "atoms": [["Er", 0.8654, 0.6951, -0.488], ["Er", 0.1346, 0.3049, 0.488], ["C", 0.0546, 0.1869, -7.706], ["C", 0.9947, 0.3005, -5.753], ["C", 0.0313, 0.1273, -5.633], ["C", 0.9496, 0.3987, -4.673], ["C", 0.0253, 0.0511, -4.375], ["C", 0.9498, 0.3233, -3.408], ["C", 0.9898, 0.1501, -3.265], ["C", 0.8937, 0.4353, -2.307], ["C", 0.9981, 0.0577, -1.957], ["C", 0.0019, 0.9423, 1.957], ["C", 0.1063, 0.5647, 2.307], ["C", 0.0102, 0.8499, 3.265], ["C", 0.0502, 0.6767, 3.408], ["C", 0.9747, 0.9489, 4.375], ["C", 0.0504, 0.6013, 4.673], ["C", 0.9687, 0.8728, 5.633], ["C", 0.0053, 0.6996, 5.753], ["C", 0.9454, 0.8131, 7.706], ["O", 0.4031, 0.6397, -2.999], ["O", 0.8177, 0.5702, -2.584], ["O", 0.8868, 0.9209, -1.847], ["O", 0.1915, 0.7328, -1.349], ["O", 0.1235, 0.1141, -1.087], ["O", 0.924, 0.4033, -1.06], ["O", 0.3449, 0.4744, -1.044], ["O", 0.5321, 0.7448, -0.911], ["O", 0.4679, 0.2552, 0.911], ["O", 0.6551, 0.5256, 1.044], ["O", 0.076, 0.5967, 1.06], ["O", 0.8765, 0.8859, 1.087], ["O", 0.8085, 0.2672, 1.349], ["O", 0.1132, 0.0791, 1.847], ["O", 0.1823, 0.4298, 2.584], ["O", 0.5969, 0.3603, 2.999], ["N", 0.0109, 0.3348, -7.102], ["N", 0.0676, 0.0597, -6.875], ["N", 0.9324, 0.9403, 6.875], ["N", 0.9891, 0.6652, 7.102], ["H", 0.0754, 0.1803, -8.774], ["H", 0.9976, 0.4481, -7.546], ["H", 0.9135, 0.5294, -4.764], ["H", 0.0492, 0.9176, -4.25], ["H", 0.9508, 0.0824, 4.25], ["H", 0.0865, 0.4706, 4.764], ["H", 0.0024, 0.552, 7.546], ["H", 0.9246, 0.8197, 8.774], ["Cl", 0.3688, 0.647, -1.607], ["Cl", 0.6312, 0.353, 1.607]], "relaxed_in": "r²SCAN+rVV10"}, "bulk_crystal": {"cell": {"a": 6.908, "b": 7.951, "c": 11.172, "alpha": 101.61, "beta": 109.79, "gamma": 96.83}, "sites": [["Er", "2i", 0.1469, 0.3278, 0.0558], ["C", "2i", 0.0932, 1.0034, 0.1911], ["C", "2i", 0.1699, 0.9586, 0.3204], ["C", "2i", 0.2037, 0.0989, 0.4272], ["C", "2i", 0.1986, 0.6384, 0.2364], ["C", "2i", 0.2063, 0.791, 0.339], ["C", "2i", 0.269, 0.073, 0.5532], ["C", "2i", 0.2755, 0.7661, 0.466], ["C", "2i", 0.3038, 0.9062, 0.5697], ["C", "2i", 0.3847, 0.0972, 0.7592], ["O", "2i", 0.0714, 0.0893, 0.9009], ["O", "2i", 0.1278, 0.6314, 0.1112], ["O", "2i", 0.1697, 0.719, 0.9013], ["O", "2i", 0.1914, 0.1419, 0.183], ["O", "2i", 0.1943, 0.5433, 0.7117], ["O", "2i", 0.2607, 0.5052, 0.2672], ["O", "2i", 0.2908, 0.4527, 0.9104], ["O", "2i", 0.5, 0.6982, 0.8936], ["N", "2i", 0.3198, 0.1895, 0.6736], ["N", "2i", 0.3758, 0.9265, 0.7032], ["H", "2i", 0.1813, 0.2267, 0.4118], ["H", "2i", 0.3103, 0.6408, 0.48], ["H", "2i", 0.4452, 0.8419, 0.7516], ["H", "2i", 0.4402, 0.1471, 0.8648], ["Cl", "2i", 0.2837, 0.5985, 0.8504]], "relaxed_in": "r²SCAN+rVV10", "starting_structure": "a measured one from the Crystallography Open Database"}}, "values": {"exfoliation_energy_meV_per_Å2": 31.7, "exfoliation_energy_meV_per_atom": 35, "layer_band_gap_eV": 3.64, "layer_gap_is_direct": true, "layer_valence_top_at": "k = (0, 0.5)", "layer_conduction_bottom_at": "k = (0, 0.5)", "layer_band_gap_hse06_eV": 4.45, "layer_ionisation_energy_eV": 5.15, "layer_electron_affinity_eV": 1.51, "layer_magnetic_order_without_4f_moments": "none", "layer_thickness_between_outermost_nuclei_Å": 17.55, "layer_strain_when_freed_percent": {"least": -2.6, "greatest": -0.7}, "layer_spacing_in_the_crystal_Å": 10.15, "shortest_contact_between_layers_Å": 2.1}, "ground_state": {"method": "r²SCAN+rVV10", "program": "our DFT code", "energy_above_hull_meV_per_atom": 513, "magnetic_order_without_4f_moments": "none"}, "notes_on_the_results": {"notes": ["The layer changes its shape when it's freed, with atoms moving by up to 0.6 Å.", "Where the edges lie is less sure than the gap, since other valleys may come close.", "In HSE06, by our DFT code, at the same positions and without spin–orbit coupling, the layer's gap is 4.45 eV, direct or nearly so. The crystal's gap in HSE06 is 3.89 eV."]}, "run_times": {"this_property": ["Our DFT code, r²SCAN+rVV10 single point, 5 runs (50 atoms): from 12 s (36 k-points) to 18 s (12 k-points, cell with vacuum) on 16 vCPUs (AMD EPYC), summing to 77 s.", "Our DFT code, r²SCAN+rVV10 relaxation in a fixed cell, 8 runs (50 atoms, 12 k-points, cell with vacuum): from 66 s (13 steps) to 2.6 min (22 steps) on 16 vCPUs (AMD EPYC), summing to 14 min.", "Our DFT code, r²SCAN+rVV10 single point with band energies, 2 runs (50 atoms, 12 k-points, cell with vacuum): 33 s (bands at 18 k-points) and 64 s (bands at 42 k-points) on 16 vCPUs (AMD EPYC).", "Our DFT code, HSE06 single point with band energies (50 atoms, 9 k-points, bands at 2 k-points, cell with vacuum): 25 min on 32 vCPUs (AMD EPYC).", "Our DFT code, HSE06 single point (50 atoms, 12 k-points): 3.7 min on 16 vCPUs (AMD EPYC).", "Together these used 19 vCPU-hours."]}}